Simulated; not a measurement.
{"formula": "Cu2Au", "space_group": "Cmcm", "property": "relaxed structure and formation energy", "method": {"name": "r²SCAN", "program": "our DFT code", "known_error": "On alloys and other crystals with few anions or none in our tests, it missed measured formation enthalpies by 0.05 eV per atom and volumes by 1.5% on average. Its competing phases and elements may have used any of our builds. Put on one zero, their energies agreed within 0.13 meV per atom in nine of ten, but about one magnetic run in fifty ended in another state."}, "notes": ["A learned potential took the relaxation's first steps, and DFT finished it. No distortion of lower symmetry was looked for, except any that an order of spins or orbitals brings, so the crystal may be unstable against one.", "The values with spin–orbit coupling rest on a further run, with no atom moved. All the others leave it out. In our tests on six compounds, our DFT code and VASP differed by 0.01 eV per atom on average in the coupling's effect on the formation energy.", "The hull is built from a list of measured and predicted phases of these elements, in the same method. Most of those were relaxed by a learned potential and then loosely by DFT, which in a few left the potential's cell as it was.", "In our tests the cohesive energies of 22 transition metals missed by 0.4 eV per atom on average, and a compound carries its elements' errors in proportion.", "The states at the Fermi level are averaged over about 0.1 eV.", "A label such as Cu1 counts that element's sites, in the structure's order.", "The formation energy is relative to fcc Cu and fcc Au.", "Our list of phases has no other structure of this formula, so none was compared."], "values": {"formation_energy_eV_per_atom": -0.041, "energy_above_hull_meV_per_atom": 5, "cohesive_energy_eV_per_atom": 3.78, "band_gap_eV": 0.0, "states_at_fermi_level_per_eV_per_atom": 0.29, "unenhanced_sommerfeld_coefficient_mJ_per_K2_per_mol_of_atoms": 0.68, "density_g_per_cm3": 13.22, "volume_Å3_per_atom": 13.56, "magnetic_order": "none", "formation_energy_with_spin_orbit_eV_per_atom": -0.053, "band_gap_with_spin_orbit_eV": 0.0, "states_at_fermi_level_with_spin_orbit_per_eV_per_atom": 0.3, "dimensions_of_bonding": 3, "is_polar": false, "nearest_neighbours_Å": {"Cu–Cu": 2.59, "Cu–Au": 2.62}, "neighbours": {"Cu1": "6 Cu (2 at 2.59, 2 at 2.69 and 2 at 2.83 Å) and 6 Au (4 at 2.66 and 2 at 2.76 Å) [cuboctahedron]", "Cu2": "8 Cu (2 at 2.59, 4 at 2.66 and 2 at 2.69 Å) and 4 Au (2 at 2.62 and 2 at 2.65 Å) [cuboctahedron]", "Au": "10 Cu at 2.62 to 2.76 Å and 2 Au at 2.83 Å [cuboctahedron]"}, "lowest_mixture_of_other_formulas": [{"formula": "Cu3Au", "space_group": "Pm-3m", "share_of_atoms": 0.667, "formation_energy_eV_per_atom": -0.041, "structure_is_from": "the Materials Project"}, {"formula": "CuAu", "space_group": "P4/mmm", "share_of_atoms": 0.333, "formation_energy_eV_per_atom": -0.055, "structure_is_from": "the Materials Project"}], "energy_above_that_mixture_meV_per_atom": 5}, "structure": {"cell": {"a": 3.663, "b": 11.55, "c": 3.847}, "sites": [["Cu", "4c", 0, 0.0896, 0.25], ["Cu", "4c", 0, 0.7477, 0.25], ["Au", "4c", 0, 0.4103, 0.25]], "relaxed_in": "r²SCAN", "before_relaxation": {"source": "a calculated one from the Alexandria database", "space_group": "Cmcm", "cell": {"a": 3.671, "b": 11.708, "c": 3.933}, "sites": [["Cu", "4c", 0, 0.0892, 0.25], ["Cu", "4c", 0, 0.747, 0.25], ["Au", "4c", 0, 0.4108, 0.25]]}}, "notes_on_the_results": {"notes": ["The relaxed crystal is itself among the listed phases, one from Alexandria.", "No lower state came from starting with parallel spins."]}, "run_times": {"relaxation_and_ground_state": ["The learned potential PET-MAD, first guess at the structure, which DFT may not use (6 atoms): 14 s on 4 vCPUs (AMD EPYC).", "Our DFT code, r²SCAN single point, 5 runs (6 atoms): from 3 s (400 k-points, light settings) to 22 s (1,050 k-points) on 4 vCPUs, summing to 56 s.", "Our DFT code, r²SCAN relaxation (6 atoms, 480 k-points, 5 steps): 3 s on one H100 GPU.", "Our DFT code, r²SCAN relaxation (6 atoms, 1,050 k-points, 5 steps): 23 s on 4 vCPUs (Intel Xeon 6975P-C).", "Our DFT code, r²SCAN single point with band energies (6 atoms, 540 k-points, bands at 429 k-points): 22 s on 4 vCPUs (AMD EPYC).", "Our DFT code, r²SCAN single point with density of states (6 atoms, 288 k-points, 2,304-point k-mesh for the density of states): 15 s on 4 vCPUs (Intel Xeon Platinum 8488C).", "Our DFT code, r²SCAN+SOC single point with density of states (6 atoms, 288 k-points, 2,304-point k-mesh for the density of states): 61 s on 4 vCPUs (Intel Xeon 6975P-C).", "Together these used 13 vCPU-minutes and 3 s of an H100."]}}